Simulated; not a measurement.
{"formula": "SrY2Te4", "space_group": "P2/m", "property": "band gap", "method": {"name": "HSE06, without phonons or spin–orbit coupling, but for the values that name the coupling", "program": "dft", "known_error": "In our tests on 150 semiconductors to which it gave 1 to 4 eV, HSE06 missed the measured gap by 0.3 eV on average, and was up to about 1 eV too narrow in ionic ones."}, "notes": ["The change that spin–orbit coupling makes to the gap is from HSE06 made self-consistent with it.", "In our tests on 16 gaps under 4 eV, HSE06 with the coupling was 0.2 eV narrower than measured on average, and it can be 1 eV narrower in an ionic crystal."], "caution": "The crystal's structure or ground state is in some doubt; see the notes after the results.", "values": {"band_gap_eV": 1.33, "gap_type": "direct", "valence_top_at": "Γ", "conduction_bottom_at": "Γ", "least_direct_gap_eV": 1.33, "band_gap_with_spin_orbit_eV": 1.04, "least_direct_gap_with_spin_orbit_eV": 1.04}, "structure": {"cell": {"a": 7.536, "b": 4.436, "c": 7.993, "beta": 107.76}, "sites": [["Sr", "1a", 0, 0, 0], ["Y", "1f", 0, 0.5, 0.5], ["Y", "1g", 0.5, 0, 0.5], ["Te", "2m", 0.2447, 0, 0.7279], ["Te", "2n", 0.2644, 0.5, 0.2664]], "relaxed_in": "r²SCAN+rVV10", "starting_structure": "a calculated one, made by putting other elements into a structure from the Materials Project or the Crystallography Open Database and relaxing it with the learned potential PET-OMat"}, "ground_state": {"method": "r²SCAN+rVV10", "program": "dft", "energy_above_hull_meV_per_atom": 17, "band_gap_eV": 0.99, "band_gap_with_spin_orbit_eV": 0.73, "magnetic_order": "none"}, "notes_on_the_results": {"notes": ["The remaining notes are on the crystal's structure and ground state.", "The crystal lies 17 meV per atom above another structure of this formula, one built by analogy with a form of BaY₂Te₄, in space group Pnma."]}, "run_times": {"this_property": ["HSE06 single point with band energies (7 atoms, 54 k-points, bands at 3 k-points): 17 s on 16 vCPUs (AMD EPYC).", "HSE06 single point (7 atoms, 18 k-points): 7 s on 16 vCPUs (AMD EPYC).", "HSE06+SOC single point (7 atoms, 18 k-points): 40 s on 16 vCPUs (AMD EPYC).", "Together these used 17 vCPU-minutes."]}}